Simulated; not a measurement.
{"formula": "K2CeSc2Se6", "space_group": "C2/m", "property": "electric field gradients and quadrupole couplings", "method": {"name": "r²SCAN+rVV10", "program": "dft", "known_error": "In our tests on 74 crystals, 83 quadrupole couplings of various elements lay typically 10% from the measured ones, and within 25% four times in five, though small ones can be far off."}, "notes": ["The gradients are for atoms at rest. Vzz is the tensor's principal value of largest size. A coupling is the size of eQVzz/h, for the isotope's tabulated quadrupole moment Q (Stone, IAEA, INDC(NDS)-0833, 2021). A site's number counts its element's sites in the structure's order.", "Spin–orbit coupling is left out, which can move the gradients at and beside Ce. In our tests it moved some heavy elements' by next to nothing, and Bi's in Bi₂Se₃ by over half.", "The remaining notes are on the crystal's structure and ground state.", "r²SCAN leaves the 4f electron of trivalent Ce at the Fermi level, which can make an insulator a metal. A partly filled 4f shell has several states in r²SCAN, and a calculation can end in one that is up to 0.1 eV per atom above the lowest."], "caution": "Some of these results are doubtful; see the notes after them.", "values": {"sites": {"K": {"Vzz_1e21_V_per_m2": -1.64, "asymmetry": 0.07, "isotope": "39K", "quadrupole_coupling_size_MHz": 2.4, "highest_NQR_line_MHz": 1.2}, "Ce": {"Vzz_1e21_V_per_m2": 5.26, "asymmetry": 0.02}, "Sc": {"Vzz_1e21_V_per_m2": 0.123, "asymmetry": 0.74, "Vzz_axis": "at 59° to its shortest bond (to Se)", "isotope": "45Sc", "quadrupole_coupling_size_MHz": 0.655, "highest_NQR_line_MHz": 0.132}, "Se1": {"Vzz_1e21_V_per_m2": -2.36, "asymmetry": 0.83}, "Se2": {"Vzz_1e21_V_per_m2": -2.4, "asymmetry": 0.85}}}, "structure": {"cell": {"a": 6.902, "b": 12.05, "c": 8.007, "beta": 106.48}, "sites": [["K", "4g", 0, 0.164, 0], ["Ce", "2c", 0, 0, 0.5], ["Sc", "4h", 0, 0.333, 0.5], ["Se", "4i", 0.2823, 0, 0.3015], ["Se", "8j", 0.2375, 0.1726, 0.6979]], "relaxed_in": "r²SCAN+rVV10", "starting_structure": "a calculated one from the Alexandria database"}, "ground_state": {"method": "r²SCAN+rVV10", "program": "dft", "energy_above_hull_meV_per_atom": 33, "magnetic_order": "none"}, "notes_on_the_results": {"notes": ["Where the asymmetry is near 1, Vzz's sign and axis say little.", "The remaining notes are on the crystal's structure and ground state.", "At its size, the gap in r²SCAN+rVV10 is typically 20 to 40% too narrow, by our tests, and can be under half the real one.", "Its Ce comes out tetravalent, with no moment, which is doubtful in a compound without N, O, F or Cl: in our tests Ce was trivalent in all 30 such compounds that had a gap and a measured structure, though most of their formulas ask for that. So the real crystal, if it exists, may have moments on Ce, and then a narrower gap or none, whatever the method's usual error."]}, "run_times": {"this_property": ["r²SCAN+rVV10 single point with electric field gradients (11 atoms, 120 k-points): 34 s on 16 vCPUs (Intel Xeon)."]}}